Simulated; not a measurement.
{"material": "amorphous Co₇₆Cr₁₂P₁₂", "nominal_atomic_percent": {"Co": 76.0, "Cr": 12.0, "P": 12.0}, "how_its_cells_were_made": "The learned potential PET-OMat-S 1.0 cooled 4 melts of about 100 atoms (starting temperature 1600 to 1800 K) at 18 to 160 K/ps, with its pressure corrected to DFT's, to 45% of their starting temperature, and then to 300 K in a few ps. VASP, in r²SCAN at one k-point, with collinear spin from a ferromagnetic start, then relaxed each glass's atoms and volume at 0 K. So fast a quench leaves more disorder than a real glass has, and the composition may really crystallise or unmix.", "cell": "Number 4 of 4. One cell's values scatter about the glass's.", "atoms_in_the_cell": {"Co": 76, "Cr": 12, "P": 12}, "structure": {"method": "A learned potential's quench, relaxed in r²SCAN by VASP.", "cubic_cell_side_angstrom": 10.39, "positions_angstrom": {"Co": [[7.78, 10.33, 1.87], [7.57, 4.71, 10.07], [6.64, 3.3, 6.57], [6.43, 8.56, 5.75], [1.58, 2.55, 6.31], [3.98, 6.13, 8.45], [5.3, 2.73, 4.62], [4.64, 0.7, 9.37], [5.41, 4.36, 0.56], [4.35, 10.07, 6.97], [9.62, 3.13, 6.9], [8.22, 8.11, 2.53], [6.85, 4.44, 4.42], [0.86, 6.5, 0.62], [8.97, 5.38, 5.46], [2.98, 6.26, 5.05], [4.79, 4.71, 3.06], [4.59, 8.49, 8.84], [6.12, 6.51, 1.88], [8.89, 7.28, 7.16], [3.1, 9.89, 0.16], [2.21, 5.44, 2.79], [4.45, 8.17, 0.92], [6.22, 2.82, 9.08], [1.86, 8.3, 1.6], [6.6, 7.49, 8.06], [8.33, 6.75, 9.35], [1.43, 0.79, 4.09], [5.44, 0.7, 3.25], [2.22, 7.23, 7.31], [4.8, 4.9, 5.93], [9.41, 3.19, 1.23], [3.57, 5.9, 0.78], [9.3, 0.69, 0.3], [8.45, 9.55, 6.43], [5.13, 2.03, 1.02], [2.6, 4.73, 6.89], [6.89, 6.06, 6.29], [10.3, 9.18, 4.65], [3.91, 7.11, 2.89], [2.49, 8.98, 5.49], [2.6, 1.39, 8.42], [8.42, 7.68, 4.83], [4.07, 2.8, 6.89], [8.75, 5.99, 1.3], [5.85, 4.9, 8.17], [8.78, 9.32, 8.78], [0.23, 7.37, 8.84], [7.14, 4.35, 2.06], [5.62, 6.62, 4.39], [4.48, 7.43, 6.51], [6.49, 9.75, 8.03], [8.22, 4.75, 7.79], [9.2, 4.08, 3.49], [0.11, 1.06, 8.2], [1.35, 0.65, 1.7], [0.29, 9.09, 7.14], [8.08, 10.16, 4.19], [2.54, 7.65, 9.78], [7.0, 0.63, 10.0], [3.58, 1.09, 5.1], [0.88, 4.75, 4.82], [10.32, 6.83, 3.17], [1.55, 4.1, 0.5], [8.99, 2.81, 9.22], [1.05, 3.35, 8.54], [2.42, 9.39, 8.17], [9.9, 5.0, 9.7], [3.39, 1.89, 2.81], [1.18, 3.02, 2.77], [10.15, 9.55, 2.4], [6.3, 0.66, 5.57], [10.0, 0.83, 5.82], [5.72, 6.5, 9.98], [9.63, 1.34, 3.01], [2.73, 1.87, 0.37]], "Cr": [[5.98, 8.73, 3.06], [3.01, 3.6, 4.56], [7.24, 2.18, 2.95], [3.29, 9.78, 2.89], [3.64, 3.73, 9.28], [6.94, 8.52, 0.24], [0.23, 5.38, 7.29], [0.77, 9.68, 9.98], [9.51, 8.25, 0.52], [8.03, 1.34, 7.55], [8.15, 2.29, 5.01], [0.52, 7.06, 5.63]], "P": [[5.44, 10.18, 1.18], [3.45, 3.69, 1.52], [0.1, 2.67, 4.68], [1.76, 0.38, 6.5], [5.68, 1.43, 7.52], [0.2, 4.93, 2.0], [0.57, 2.09, 10.3], [4.62, 9.4, 4.84], [1.86, 7.82, 3.72], [7.88, 6.07, 3.38], [7.38, 2.6, 0.56], [1.86, 5.45, 9.11]]}}, "density": {"method": "The volume that VASP's r²SCAN gave after the learned potential's quench.", "known_error": "Against 31 measured amorphous metals it was 3% high on average, and its root-mean-square error in a change was 9%.", "g_per_cm3": 8.11}}